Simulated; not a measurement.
{"step": "CCC* → C2* + C*", "face": "Mo(111)", "about": "Part of a network of reactions for the thermal atomic layer deposition of Mo on itself. The slab was cut from the crystal at rev-vdW-DF2's lattice (a = 3.149 Å), and is 9.7 Å thick, with its lowest 50% of atoms held. In rev-vdW-DF2 its surface energy is 8% above that of the lowest face that was tried, (110). In rev-vdW-DF2's tests of this slab with Cl, CO and an adatom, a finer k-mesh than the energies' moved an energy of adsorption by up to 0.03 eV (1.5%), a wider cell (where the site was the same) by 0.010 eV (0.6%), and more held layers by 0.06 eV (3.7%), where the percentages are of those energies' mean size.", "method": "Plane-wave PAW DFT in our DFT code. rev-vdW-DF2 made the structures and vibrations, from starts that learned potentials proposed, and r²SCAN+rVV10, optB88-vdW and RPBE are single points on those structures. optB88-vdW is close kin to rev-vdW-DF2, so their agreement shows little, and RPBE has no dispersion, so it binds large fragments too weakly. A star marks what is adsorbed. Each fragment is alone in its cell on a clean face, where a film that grows is crowded and rough. Energies are electronic, with no zero-point energy unless they say so. The slab is Mo84, with its lowest 42 atoms held, in a cell of 1.20 nm² by 25 Å, with a dipole correction. Its k-mesh is 2×2 shifted for structures and 3×3 shifted for energies, which are extrapolated from a Gaussian smearing of 0.2 eV. Each energy had a search for lower electronic states. rev-vdW-DF2's also tested for a magnet, and the other methods have spin only where it found one. Wavenumbers are with the slab held still, so by the reduced mass the stretch of a bond to one of its atoms is too low, by up to about half where that atom is much the lighter. Reactants and products are each at their lowest found, and apart, from runs that aren't among those timed here. Atoms count as bonded within 1.22 times the sum of their covalent radii plus 0.1 Å, and hollows of different stacking aren't told apart.", "search": "The learned potential PET-MAD began 18 scans and 40 guesses with the bonds half made, and refined the lowest, which it also tried at 24 other places. Another learned potential climbed from 32 copies of the lowest tops. DFT tried 1 of the lowest paths, and a lower one may exist. Moves between sites and conformers are taken to be faster than the step. One calculator jumped between all these structures, which is the likely cause of any warning on its trajectory's energy.", "known_errors": ["Against 15 barriers of small molecules on Ru, Rh, Ir and NiAl, derived from measurements (three are those of functionals that match molecular beams, one of them RPBE), the mean absolute error was 0.41 eV (46% of the mean size) in rev-vdW-DF2, 0.50 (55%) in r²SCAN+rVV10, 0.35 (39%) in optB88-vdW and 0.16 (18%) in RPBE. On average rev-vdW-DF2 put the 7 from the gas 0.56 eV (77%) too low, the 5 splittings on the surface 0.29 eV (31%) too low and the 3 recombinations 0.28 eV (22%) too high. In rev-vdW-DF2, 29 differences between them of over 0.2 eV (0.87 on average) were 58% off, and 86% had the right sign. So rev-vdW-DF2 missed our pass mark (0.2 eV and 25%, with differences under 50% off and 85% right in sign). RPBE met it. Trends between faces are barely tested. No measured case had a halogen, a precursor or a large ligand, or was on Mo or a silicide.", "No measured case had B, Si, P, a bare cluster or a C–C scission, and the error in an energy of formation grows with each atom.", "A random 162 steps were searched again on PET-MAD alone, about three times as hard and from another seed. In rev-vdW-DF2 its top was over 0.1 eV lower (about 14% of a typical barrier) in 24, and that much higher in 11. Only 10 of the lower ones were converged saddles that lead to the products, and those were at most 0.5 eV lower.", "As a test of the program alone, VASP made r²SCAN+rVV10 single points on the same structures for 1099 steps of smaller fragments without spin. Its barriers differed from our DFT code's by a mean 0.004 eV (0.6% of their mean size), and by at most 0.03."], "outcome": "The top is a saddle that was converged on DFT's forces, with a negative curvature along its mode. DFT relaxations from its two sides gave the structures before and after it. Those could stop at 0.05 eV/Å, so either may be a shelf and no true minimum.", "top_above_the_reactants_eV": {"rev-vdW-DF2": 0.71, "r²SCAN+rVV10": 0.76, "optB88-vdW": 0.68, "RPBE": 0.64, "range": "0.12 eV, 17% of their mean size (0.08 eV without RPBE)"}, "reaction_energy_eV": {"rev-vdW-DF2": -1.1, "r²SCAN+rVV10": -1.14, "optB88-vdW": -1.02, "RPBE": -1.04, "range": "0.12 eV, 11% of their mean size (0.12 eV without RPBE)", "signs": "agree"}, "rates": {"about": "By transition-state theory, at kT/h over the highest in free energy of the top and the two sides, with no tunnelling, diffusion or count of equivalent paths. Where two fragments meet, a constant is per site, and is to be multiplied by both coverages. The adsorbate's atoms vibrate harmonically on a rigid slab, with imaginary modes and those under 50 cm⁻¹ raised to that, which understates the entropy of what is loosely bound.", "°C": [200, 300, 400], "forward": {"rev-vdW-DF2_zero_point_change_to_the_top_eV": -0.04, "rev-vdW-DF2_prefactor_over_the_top_at_300_°C_per_s": "5.5e+12", "log10_rate_constant_per_s": {"rev-vdW-DF2": [5.5, 6.8, 7.7], "r²SCAN+rVV10": [5.0, 6.4, 7.4], "optB88-vdW": [5.9, 7.1, 8.0], "RPBE": [6.3, 7.4, 8.2], "range": [1.3, 1.0, 0.8], "range_without_RPBE": [0.9, 0.7, 0.6]}}, "backward": {"rev-vdW-DF2_zero_point_change_to_the_top_eV": 0.0, "rev-vdW-DF2_prefactor_over_the_top_at_300_°C_per_s": "6.9e+12", "log10_rate_constant_per_s": {"rev-vdW-DF2": [-6.4, -3.1, -0.7], "r²SCAN+rVV10": [-7.4, -3.8, -1.3], "optB88-vdW": [-5.3, -2.1, 0.1], "RPBE": [-5.1, -2.0, 0.3], "range": [2.3, 1.8, 1.6], "range_without_RPBE": [2.1, 1.7, 1.4]}}}, "in_rev-vdW-DF2": {"apart": {"CCC*": "C to 4 Mo; C to 3 Mo; C to 2 Mo", "C*": "C to 4 Mo", "C2*": "C to 4 Mo (×2)"}, "along_the_path": {"before": {"eV_against_the_top_on_the_structures_mesh": -0.71, "parting_C1–C2_Å": 1.41, "bonded": "C to 4 Mo; C to 3 Mo; C to 2 Mo"}, "top": {"eV_against_the_top_on_the_structures_mesh": 0.0, "parting_C1–C2_Å": 1.97, "bonded": "C to 4 Mo; C to 2 Mo (×2)"}, "after": {"eV_against_the_top_on_the_structures_mesh": -0.47, "parting_C1–C2_Å": 2.82, "bonded": "C to 4 Mo; C to 2 Mo (×2)"}}, "at_the_top": {"bonds_to_the_slab_Å": {"C1–Mo(s)": [2.08, 2.1, 2.16, 2.18], "C2–Mo(s)": [2.01, 2.25], "C3–Mo(s)": [2.01, 2.2]}, "own_bonds_Å": {"C2–C3": 1.33}, "bader_charge_e": -2.15, "bader_charges_e": {"C1": -1.02, "C2": -0.53, "C3": -0.59}, "work_function_eV": {"clean": 4.27, "with_it": 4.53}, "d_band_centre_of_the_bonded_atoms_when_clean_eV": -0.16, "largest_move_of_a_slab_atom_Å": 0.24, "wavenumbers_cm-1": "335i 282 375 418 425 470 497 591 1426", "structure_Å": "C1 0.00 0.00 0.39; C2 -1.83 -0.02 1.13; C3 -2.38 -1.22 1.23; Mo(s) -0.68 -0.76 -1.51; Mo(s) 1.14 1.35 -0.74; Mo(s) -1.38 1.67 0.13; Mo(s) 1.68 -1.20 0.08; Mo(s) -3.24 -0.33 -0.59; Mo(s) -2.36 -2.90 0.13"}}, "run_times": ["a search for a fragment's poses with the learned potential PET-MAD (87 atoms): 382 s on 16 vCPUs (AMD EPYC).", "a search for a step's saddles with the learned potential PET-MAD (87 atoms): 394 s on 16 vCPUs (Intel Xeon).", "rev-vdW-DF2 search for a saddle and its ends in our DFT code, with the learned potential PET-MAD choosing the steps (87 atoms): 422 s on 16 vCPUs (AMD EPYC).", "rev-vdW-DF2 relaxation of a slab in our DFT code (84 atoms): 71 s on 16 vCPUs (Intel Xeon).", "rev-vdW-DF2 single point on a slab in our DFT code, with a search for lower electronic states, 3 runs (84 to 87 atoms): 55 to 929 s each on 16 vCPUs (AMD EPYC, Intel Xeon).", "r²SCAN+rVV10 single point on a slab in our DFT code, with a search for lower electronic states, 2 runs (84 to 87 atoms): 183 to 812 s each on 16 vCPUs (AMD EPYC, Intel Xeon).", "optB88-vdW single point on a slab in our DFT code, with a search for lower electronic states, 2 runs (84 to 87 atoms): 81 to 160 s each on 16 vCPUs (Intel Xeon).", "RPBE single point on a slab in our DFT code, with a search for lower electronic states, 2 runs (84 to 87 atoms): 85 to 168 s each on 16 vCPUs (AMD EPYC, Intel Xeon).", "searches for saddles and their ends with a learned potential, and not DFT (87 atoms): 12 s on one shared H100.", "rev-vdW-DF2 force constants of an adsorbate by finite differences in our DFT code (87 atoms): 355 s on 16 vCPUs (AMD EPYC)."]}